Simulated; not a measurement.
{"formula": "KGe2Cl5", "space_group": "I4/mcm", "property": "orbital make-up of the electronic states", "method": {"name": "r²SCAN+rVV10, with Löwdin's projections of the states", "program": "our DFT code", "known_error": "In our tests on 61 crystals, our DFT code and VASP agreed within 0.05 eV on a centre and 1 point on a share nine times in ten, but another choice of orbitals often changes a share by 10 to 60% of itself, and typically moves a centre by 0.1 eV, or by 0.3 for an early metal's d and 0.7 for a metal's p."}, "notes": ["Our DFT code projects the states on free atoms' orbitals, made orthogonal by Löwdin's method, and our own script averages over energy, so counts and shares are approximate.", "A shell's centre is the mean energy of the middle 80% of its filled states, over all its element's atoms, and its marks are the means around their 10% and 90% points. Its count includes its share of the bonds, so a formally empty shell has one too.", "Energies are from the valence-band top, and states are counted down to −17 eV. A shell may have gaps between its marks, so its centre is a mean and needn't be a level. Weight in a distant band can pull a mark far out, and the centre too.", "The shares of the highest filled and the lowest empty state are means over any states that are degenerate with them. Those within 0.3 eV can differ, since a flatter band nearby can outweigh that state.", "The rest of the states lies in shells that aren't named, such as most elements' outer s, or in no orbital, as between the atoms. Most metals' empty p shells aren't projected on, so their neighbours' counts and shares take in part of that weight.", "The remaining notes are on the crystal's structure and ground state.", "The gap of a halide in r²SCAN+rVV10 is typically 25 to 35% too narrow, by our tests."], "structure": {"cell": {"a": 7.831, "c": 13.261}, "sites": [["K", "4a", 0, 0, 0.25], ["Ge", "8h", 0.2028, 0.7028, 0], ["Cl", "4c", 0, 0, 0], ["Cl", "16l", 0.1609, 0.6609, 0.3658]], "relaxed_in": "r²SCAN+rVV10", "starting_structure": "a calculated one from the Open Quantum Materials Database"}, "values": {"filled_shells": {"K 3p": {"electrons_per_atom": 6.0, "centre_eV": -11.98, "lower_mark_eV": -12.0, "upper_mark_eV": -11.9}, "Ge 4s": {"electrons_per_atom": 1.9, "centre_eV": -5.28, "lower_mark_eV": -9.7, "upper_mark_eV": -0.3}, "Ge 4p": {"electrons_per_atom": 1.6, "centre_eV": null, "lower_mark_eV": null, "upper_mark_eV": -0.6}, "Cl 3p": {"electrons_per_atom": 5.4, "centre_eV": -2.16, "lower_mark_eV": -4.3, "upper_mark_eV": -0.9}}, "shares_within_0.3_eV_of_the_valence_band_top_percent": {"Cl 3p": 62, "Ge 4s": 26, "Ge 4p": 12, "the rest": 1}, "shares_within_0.3_eV_of_the_conduction_band_bottom_percent": {"Ge 4p": 91, "Cl 3p": 4, "the rest": 4}, "shares_of_the_highest_filled_state_percent": {"Cl 3p": 62, "Ge 4s": 27, "Ge 4p": 11, "the rest": 1}, "shares_of_the_lowest_empty_state_percent": {"Ge 4p": 96, "Cl 3p": 1, "the rest": 4}}, "ground_state": {"method": "r²SCAN+rVV10", "program": "our DFT code", "energy_above_hull_meV_per_atom": 8, "magnetic_order": "none"}, "notes_on_the_results": {"notes": ["Part of Ge 4p lies far down, among the s bands, which pull its lower mark down to −14.6 eV, and can pull its centre too, which comes out at −4.42 eV, so neither is given as a value.", "The highest energy at which K 3p holds most of the states is −11.92 eV, and the next band begins 4.60 eV above that."]}, "run_times": {"this_property": ["Our DFT code, r²SCAN+rVV10 single point with density of states (16 atoms, 4×4×4 k-mesh, 9×9×9 k-mesh for the density of states): 17 s on 16 vCPUs (AMD EPYC)."]}}